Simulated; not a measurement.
{"step": "Mo(HF)NF* → MoNF* + HF*", "face": "β-Mo₂N(001)", "about": "Part of a network of reactions for the thermal atomic layer deposition of Mo2N on itself. The slab was cut from the crystal at rev-vdW-DF2's lattice (a = 4.244, c = 7.987 Å), and is 10.3 Å thick, with its lowest 67% of atoms held and Mo and N outermost. In rev-vdW-DF2 it had the lowest surface energy of 12 endings with the film's own formula, of 8 low-index faces that aren't polar, each in its smallest cell. In rev-vdW-DF2's tests of this slab with Cl, CO and an adatom, a finer k-mesh than the energies' moved an energy of adsorption by up to 0.03 eV (1.3%), a wider cell (where the site was the same) by 0.01 eV (0.4%), and more held layers by 0.01 eV (0.6%), where the percentages are of those energies' mean size. In rev-vdW-DF2 3.5% of the bulk crystal's phonon modes are imaginary, down to 125i cm⁻¹, so it may distort, though this slab didn't. By that functional's static energies this ending would take up more N wherever the film is stable, so a lone fragment here binds to a face that would probably be partly covered. Vibrations are taken on a rigid slab, so by the reduced mass the stretch of a bond to one of its N, other than H's, can be a quarter or more too low. The film is taken to be this form of the crystal, though it may grow in another, or be amorphous.", "method": "Plane-wave PAW DFT in our DFT code. rev-vdW-DF2 made the structures and vibrations, from starts that learned potentials proposed, and r²SCAN+rVV10, optB88-vdW and RPBE are single points on those structures. optB88-vdW is close kin to rev-vdW-DF2, so their agreement shows little, and RPBE has no dispersion, so it binds large fragments too weakly. A star marks what is adsorbed. Each fragment is alone in its cell on a clean face, where a film that grows is crowded and rough. Energies are electronic, with no zero-point energy unless they say so. The slab is Mo72N36, with its lowest 72 atoms held, in a cell of 1.08 nm² by 27.5 Å, with a dipole correction. Its k-mesh is 2×2 shifted for structures and 3×3 shifted for energies, which are extrapolated from a Gaussian smearing of 0.2 eV. Each energy had a search for lower electronic states. rev-vdW-DF2's also tested for a magnet, and the other methods have spin only where it found one. Wavenumbers are with the slab held still, so by the reduced mass the stretch of a bond to one of its atoms is too low, by up to about half where that atom is much the lighter. Reactants and products are each at their lowest found, and apart, from runs that aren't among those timed here. Atoms count as bonded within 1.22 times the sum of their covalent radii plus 0.1 Å, and hollows of different stacking aren't told apart.", "search": "The learned potential PET-MAD began 18 scans and 40 guesses with the bonds half made, and refined the lowest, which it also tried at 24 other places. Another learned potential climbed from 32 copies of the lowest tops. DFT tried 3 of the lowest paths, and a lower one may exist. Moves between sites and conformers are taken to be faster than the step. One calculator jumped between all these structures, which is the likely cause of any warning on its trajectory's energy.", "known_errors": ["Against 15 barriers of small molecules on Ru, Rh, Ir and NiAl, derived from measurements (three are those of functionals that match molecular beams, one of them RPBE), the mean absolute error was 0.41 eV (46% of the mean size) in rev-vdW-DF2, 0.50 (55%) in r²SCAN+rVV10, 0.35 (39%) in optB88-vdW and 0.16 (18%) in RPBE. On average rev-vdW-DF2 put the 7 from the gas 0.56 eV (77%) too low, the 5 splittings on the surface 0.29 eV (31%) too low and the 3 recombinations 0.28 eV (22%) too high. In rev-vdW-DF2, 29 differences between them of over 0.2 eV (0.87 on average) were 58% off, and 86% had the right sign. So rev-vdW-DF2 missed our pass mark (0.2 eV and 25%, with differences under 50% off and 85% right in sign). RPBE met it. Trends between faces are barely tested. No measured case had a halogen, a precursor or a large ligand, or was on Mo or a silicide.", "In all 26 whole reactions that were checked against tabulated enthalpies (of metal halides, carbonyls and RuO₄), all four methods put the way from the gaseous precursor to the film too far uphill, by a mean 1.6 to 1.9 eV a molecule (47% to 57% of the mean size). Their spread doesn't show this error, and how it's shared among the steps is unknown.", "A random 162 steps were searched again on PET-MAD alone, about three times as hard and from another seed. In rev-vdW-DF2 its top was over 0.1 eV lower (about 14% of a typical barrier) in 24, and that much higher in 11. Only 10 of the lower ones were converged saddles that lead to the products, and those were at most 0.5 eV lower.", "As a test of the program alone, VASP made r²SCAN+rVV10 single points on the same structures for 1099 steps of smaller fragments without spin. Its barriers differed from our DFT code's by a mean 0.004 eV (0.6% of their mean size), and by at most 0.03."], "outcome": "On the lowest proposed path DFT found no saddle, and its start relaxed straight to the products. The top is no stationary point: DFT relaxed it with its reacting coordinates held where PET-MAD's path was highest, and with springs on any other bond within the adsorbate that was about to part.", "top_above_the_reactants_eV": {"rev-vdW-DF2": 0.03, "r²SCAN+rVV10": 0.1, "optB88-vdW": 0.01, "RPBE": -0.18, "range": "0.28 eV, of values near zero (0.09 eV without RPBE)"}, "reaction_energy_eV": {"rev-vdW-DF2": -0.29, "r²SCAN+rVV10": -0.22, "optB88-vdW": -0.28, "RPBE": -0.39, "range": "0.17 eV, 58% of their mean size (0.07 eV without RPBE)", "signs": "agree"}, "rates": {"about": "By transition-state theory, at kT/h over the highest in free energy of the top and the two sides, with no tunnelling, diffusion or count of equivalent paths. Where two fragments meet, a constant is per site, and is to be multiplied by both coverages. The adsorbate's atoms vibrate harmonically on a rigid slab, with imaginary modes and those under 50 cm⁻¹ raised to that, which understates the entropy of what is loosely bound.", "°C": [200, 300, 400], "forward": {"rev-vdW-DF2_zero_point_change_to_the_top_eV": 0.05, "rev-vdW-DF2_prefactor_over_the_top_at_300_°C_per_s": "6.4e+12", "log10_rate_constant_per_s": {"rev-vdW-DF2": [12.0, 12.1, 12.2], "r²SCAN+rVV10": [11.2, 11.5, 11.7], "optB88-vdW": [12.2, 12.3, 12.4], "RPBE": [13.0, 13.1, 13.1], "range": [1.8, 1.6, 1.4], "range_without_RPBE": [1.0, 0.8, 0.7]}}, "backward": {"rev-vdW-DF2_zero_point_change_to_the_top_eV": 0.05, "rev-vdW-DF2_prefactor_over_the_top_at_300_°C_per_s": "2.3e+12", "log10_rate_constant_per_s": {"rev-vdW-DF2": [8.4, 9.1, 9.6], "r²SCAN+rVV10": [8.4, 9.1, 9.5], "optB88-vdW": [8.7, 9.4, 9.8], "RPBE": [8.4, 9.2, 9.8], "range": [0.3, 0.3, 0.3], "range_without_RPBE": [0.3, 0.3, 0.3]}}}, "in_rev-vdW-DF2": {"apart": {"Mo(HF)NF*": "Mo to 4 Mo; F to 1 Mo; N to 2 Mo", "MoNF*": "Mo to 4 Mo; N to 2 Mo", "HF*": "F to 1 Mo"}, "along_the_path": {"top": {"eV_against_the_top_on_the_structures_mesh": 0.0, "parting_Mo1–F2_Å": 2.5, "bonded": "Mo to 4 Mo; N to 2 Mo"}, "after": {"eV_against_the_top_on_the_structures_mesh": -0.62, "parting_Mo1–F2_Å": 3.74, "bonded": "Mo to 4 Mo; F to 1 Mo; N to 2 Mo"}}, "at_the_top": {"bonds_to_the_slab_Å": {"Mo1–Mo(s)": [2.48, 2.57, 2.99, 3.14], "N5–Mo(s)": [2.07, 2.1]}, "own_bonds_Å": {"Mo1–F2": 2.5, "F2–H3": 0.97, "Mo1–F4": 1.99, "Mo1–N5": 1.82}, "bader_charge_e": -0.74, "bader_charges_e": {"Mo1": 1.16, "F2": -0.75, "H3": 0.71, "F4": -0.7, "N5": -1.16}, "work_function_eV": {"clean": 4.15, "with_it": 4.71}, "d_band_centre_of_the_bonded_atoms_when_clean_eV": -0.3, "largest_move_of_a_slab_atom_Å": 0.23, "wavenumbers_cm-1": "44i 39 79 115 144 155 179 291 334 446 519 717 733 852 3176", "structure_Å": "Mo1 0.00 0.00 1.57; F2 0.55 -1.82 3.20; H3 0.90 -1.01 3.60; F4 0.96 0.52 3.23; N5 -1.81 -0.07 1.33; Mo(s) 0.81 1.41 -0.30; Mo(s) -2.15 -1.45 -0.21; Mo(s) 0.78 -1.65 -0.24; Mo(s) -2.03 1.35 -0.16"}}, "notes": ["Another path has a saddle in rev-vdW-DF2, at +0.38 eV from this top.", "In RPBE the top lies below the reactants or the products, so the barrier is only the rise to the higher of those."], "notes_on_the_results": {"doubts": ["The minimum just after the top lies 0.32 eV below the products apart, so the way back from there is that much higher."]}, "run_times": ["a search for a fragment's poses with the learned potential PET-MAD (113 atoms): 775 s on 16 vCPUs (AMD EPYC).", "a search for a step's saddles with the learned potential PET-MAD (113 atoms): 2,331 s on 16 vCPUs (Intel Xeon).", "rev-vdW-DF2 search for a saddle and its ends in our DFT code, with the learned potential PET-MAD choosing the steps, 2 runs (113 atoms): 1,903 to 8,123 s each on 16 vCPUs (Intel Xeon).", "rev-vdW-DF2 relaxation of a slab in our DFT code (108 atoms): 56 s on 16 vCPUs (AMD EPYC).", "rev-vdW-DF2 single point on a slab in our DFT code, with a search for lower electronic states, 3 runs (108 to 113 atoms): 31 to 1,487 s each on 16 vCPUs (AMD EPYC, Intel Xeon).", "r²SCAN+rVV10 single point on a slab in our DFT code, with a search for lower electronic states, 2 runs (108 to 113 atoms): 227 to 515 s each on 16 vCPUs (AMD EPYC, Intel Xeon).", "optB88-vdW single point on a slab in our DFT code, with a search for lower electronic states, 2 runs (108 to 113 atoms): 85 to 95 s each on 16 vCPUs (AMD EPYC, Intel Xeon).", "RPBE single point on a slab in our DFT code, with a search for lower electronic states, 2 runs (108 to 113 atoms): 82 to 122 s each on 16 vCPUs (Intel Xeon).", "searches for saddles and their ends with a learned potential, and not DFT (113 atoms): 34 s on one shared H100.", "rev-vdW-DF2 force constants of an adsorbate by finite differences in our DFT code (113 atoms): 1,088 s on 16 vCPUs (Intel Xeon)."]}